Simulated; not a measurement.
{"formula": "PdCu5Ga2", "space_group": "Pbam", "property": "orbital make-up of the electronic states", "method": {"name": "r²SCAN, with Löwdin's projections of the states", "program": "our DFT code", "known_error": "In our tests on 61 crystals, our DFT code and VASP agreed within 0.05 eV on a centre and 1 point on a share nine times in ten, but another choice of orbitals often changes a share by 10 to 60% of itself, and typically moves a centre by 0.1 eV, or by 0.3 for an early metal's d and 0.7 for a metal's p."}, "notes": ["Our DFT code projects the states on free atoms' orbitals, made orthogonal by Löwdin's method, and our own script averages over energy, so counts and shares are approximate.", "A shell's centre is the mean energy of the middle 80% of its filled states, over all its element's atoms, and its marks are the means around their 10% and 90% points. Its count includes its share of the bonds, so a formally empty shell has one too.", "Energies are from the Fermi level, and states are counted down to −12 eV, or −17 for Ga 4s and Ga 4p. A shell may have gaps between its marks, so its centre is a mean and needn't be a level. Weight in a distant band can pull a mark far out, and the centre too.", "Densities of states are of both spins, and are converged to about 5%, except beside narrow peaks and in dips. Those at the Fermi level are averaged over about 0.1 eV, so beside a steep edge they take in its tail.", "The rest of the states lies in shells that aren't named, such as most elements' outer s, or in no orbital, as between the atoms. Most metals' empty p shells aren't projected on, so their neighbours' counts and shares take in part of that weight."], "values": {"filled_shells": {"Pd 4d": {"electrons_per_atom": 9.4, "centre_eV": -3.7, "lower_mark_eV": -5.6, "upper_mark_eV": -1.9}, "Cu 3d": {"electrons_per_atom": 9.7, "centre_eV": -3.31, "lower_mark_eV": -4.7, "upper_mark_eV": -2.2}, "Ga 4s": {"electrons_per_atom": 1.3, "centre_eV": -7.17, "lower_mark_eV": -9.9, "upper_mark_eV": -1.6}, "Ga 4p": {"electrons_per_atom": 2.6, "centre_eV": -4.17, "lower_mark_eV": -7.5, "upper_mark_eV": -0.5}}, "states_at_the_fermi_level_per_eV_per_atom": 0.32, "mean_states_per_eV_per_atom_in_ranges_from_the_fermi_level": {"−1.5 to 0 eV": 0.3, "−0.3 to 0 eV": 0.32, "0 to 0.3 eV": 0.31, "0 to 1.5 eV": 0.27}, "shares_at_the_fermi_level_percent": {"Ga 4p": 41, "Cu 3d": 22, "Pd 4d": 10, "Ga 4s": 5, "the rest": 21}, "states_at_the_fermi_level_per_eV_per_atom_of_its_element": {"Pd 4d": 0.27, "Cu 3d": 0.11, "Ga 4s": 0.069, "Ga 4p": 0.53}}, "structure": {"cell": {"a": 5.225, "b": 10.456, "c": 3.69}, "sites": [["Pd", "2a", 0, 0, 0], ["Cu", "2c", 0, 0.5, 0], ["Cu", "4g", 0.0094, 0.2558, 0], ["Cu", "4h", 0.2383, 0.6315, 0.5], ["Ga", "4h", 0.2443, 0.8755, 0.5]], "relaxed_in": "r²SCAN", "starting_structure": "a calculated one from the Alexandria database"}, "ground_state": {"method": "r²SCAN", "program": "our DFT code", "energy_above_hull_meV_per_atom": 34, "magnetic_order": "none"}, "notes_on_the_results": {"notes": ["Within 1.5 eV of the Fermi level the density of states, per eV and atom and averaged over about 0.1 eV, is highest (0.40) at −0.60 eV. Within 1.5 eV of the Fermi level it is lowest (0.22) at −1.30 eV."]}, "run_times": {"this_property": ["Our DFT code, r²SCAN single point with density of states (16 atoms, 280 k-points, 1,638-point k-mesh for the density of states): 81 s on 16 vCPUs (Intel Xeon)."]}}